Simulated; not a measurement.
{"material": "P4/mmm FePt(001) on Pnma SrNbO₃(010)", "family": "joints between two conductors", "design": {"substrate": "SrNbO3", "film": "FePt", "fit": 1}, "method": "One abrupt interface between two stoichiometric slabs in vacuum, at 0 K, with the film strained to the substrate. Indices are on the axes of each space group's standard setting. Each crystal was relaxed beforehand in r²SCAN+rVV10 in VASP. The learned potential PET-MAD ranked its faces and endings, and with D3 chose the arrangement, and but for magnetic metals and some other magnets set the film's thinning and inner displacements and each slab's far face, which DFT holds as they are. r²SCAN+rVV10 in our DFT code (PAW, 480 eV, dipole correction) relaxed up to 6 Å on each side of the interface, and the same atoms of each slab alone, for up to three pairs of endings. The values are those of the pair with the highest work of separation less the cost of its two cuts, which is the potential's less what the bare slabs gain in DFT.", "check_against_measurements": {"summary": "The works were compared with published values for 30 pairs. The 6 pairs of solid elements, whose values rest on estimated surface energies, were 0.27 J/m² off (root mean square), but the 24 of a metal on a carbide, nitride or boride, mostly measured as liquid drops and then raised by 28% (the median by which the solid metals' calculated surface energies exceed their liquids' measured surface tensions), were 1.3 J/m² too high on average, and their differences hardly beat predicting none (1.15 against 1.26 J/m²). The work functions of 41 faces, nearly all of elements, were 0.31 eV off, and 0.11 eV too low on average. Works between other compounds, and the distance, are unchecked. About a fifth of the library was added after this comparison: most of its magnets, ordered alloys and semimetals, every crystal of over 24 atoms, and those with Pr, Nd or a noble gas.", "properties": {"work of separation": {"bar": "missed, with an error in a change of 1.18 J/m², against a bar of 0.45 and 1.44 for predicting no change", "least_change_taken_as_resolved": "1.45 J/m²"}, "contact potential": {"bar": "missed, with an error in a change of 0.41 eV, against a bar of 0.30 and 0.82 for predicting no change", "least_change_taken_as_resolved": "0.45 eV"}}}, "warnings": ["SrNbO₃ is taken to have no magnetic order, and so has no spin here, whether or not r²SCAN would give it a moment.", "Nothing tests how far the two crystals would react in time, or whether this interface could be grown. Other faces, endings or oxygen contents can give very different values."], "substrate": {"formula": "SrNbO3", "space_group": "Pnma", "lattice_lengths_A": [5.676, 8.051, 5.684], "face": "(010)", "cells_in_the_ending": 1, "outer_planes_before_relaxing": "Nb₂O₄, Sr₂O₂ at 2.1 Å", "on_the_relaxed_bare_face": "each element's outermost atom lies at a depth of 0.0 Å for O, 0.1 Å for Nb and 1.9 Å for Sr", "bare_work_function_eV": 1.97}, "film": {"formula": "FePt", "space_group": "P4/mmm", "lattice_lengths_A": [2.727, 2.727, 3.709], "face": "(001)", "cells_in_the_ending": 1, "outer_planes_before_relaxing": "Fe, Pt at 1.9 Å", "on_the_relaxed_bare_face": "each element's outermost atom lies at a depth of 0.0 Å for Fe and 1.4 Å for Pt", "note": "The lattice lengths are the unstrained crystal's, and the bare levels the strained film's.", "bare_work_function_eV": 4.13}, "fit": "4 cells of FePt(001) on 1 of SrNbO₃(010), with [010] along [100], in 32.3 Å² and 62 atoms; the film is strained by +4.2% and +4.1% in the plane and −4.5% along its normal", "values": {"work_of_separation_J_per_m2": 3.46, "shortest_distance_across_A": 2.0, "contact_potential_eV": 2.16}, "standard_errors": {}, "definitions": {"work_of_separation_J_per_m2": "The energy to part the interface into two relaxed slabs, with the film still strained.", "shortest_distance_across_A": "The shortest distance between an atom of the substrate and one of the film.", "contact_potential_eV": "The film's work function less the substrate's, on the bare faces that join."}, "search": ["the learned potential PET-MAD, with D3's dispersion, relaxed 32 placings of 4 pairs of endings, and has a work of separation of 5.61 J/m² for this one", "SrNbO₃ ends, before relaxing and in one cell of its face, in Nb₂O₄, Sr₂O₂ at 2.1 Å", "FePt ends, before relaxing and in one cell of its face, in Fe, Pt at 1.9 Å", "the potential has no spin, and was given Cr in place of Fe", "in the search, ferromagnetic FePt kept its bulk's structure throughout"], "other_endings": [], "bonding": "shortest distance across 2.00 Å (Fe–O, the film's atom first); contacts within 1.17 times their covalent radii and 0.7 Å of both atoms' shortest: Fe–O 12.4 per nm² at 2.00–2.06 Å, Fe–Nb 24.8 per nm² at 2.65–2.66 Å", "structure": {"cell_A": [[5.676, 0.0, 0.0], [0.0, 5.684, 0.0], [0.0, 0.0, 38.4]], "symbols": "Sr Sr O O O O Nb Nb O O Sr Sr O O O O Nb Nb O O Sr Sr O O O O Nb Nb O O Pt Fe Pt Fe Pt Fe Pt Fe Pt Fe Pt Fe Pt Fe Pt Fe Pt Fe Pt Fe Pt Fe Pt Fe Pt Fe Pt Fe Pt Fe Pt Fe", "substrate_atoms": 30, "positions_from_the_learned_potential_A": [[5.52, 2.75, 7.26], [2.7, 0.09, 7.26], [2.92, 2.55, 7.1], [0.06, 0.28, 7.1], [4.1, 4.4, 8.93], [1.27, 4.12, 8.93], [5.66, 5.67, 9.08], [2.82, 2.85, 9.08], [1.55, 1.28, 9.27], [4.39, 1.56, 9.28], [0.08, 2.84, 11.16], [2.92, 0.01, 11.15], [2.81, 3.05, 11.1], [5.65, 5.47, 11.1], [4.36, 1.52, 12.93], [1.52, 1.32, 12.93], [2.85, 2.85, 13.14], [0.01, 5.68, 13.14], [1.32, 4.16, 13.19], [4.16, 4.37, 13.19], [0.0, 2.83, 15.3], [2.84, 0.0, 15.3], [2.85, 2.71, 15.06], [0.01, 0.13, 15.06], [4.26, 4.26, 16.95], [1.42, 4.26, 16.95], [0.0, 0.0, 17.27], [2.84, 2.84, 17.27], [1.42, 1.42, 16.99], [4.26, 1.41, 16.99], [2.84, 5.68, 31.3], [1.42, 1.42, 29.53], [2.84, 5.68, 27.76], [1.42, 1.42, 25.99], [2.84, 5.68, 24.22], [1.42, 1.42, 22.45], [2.84, 5.68, 20.68], [1.42, 1.42, 18.91], [0.0, 5.68, 31.3], [4.26, 1.42, 29.53], [0.0, 5.68, 27.76], [4.26, 1.42, 25.99], [0.0, 5.68, 24.22], [4.26, 1.42, 22.45], [0.0, 5.68, 20.68], [4.26, 1.42, 18.91], [2.84, 2.84, 31.3], [1.42, 4.26, 29.53], [2.84, 2.84, 27.76], [1.42, 4.26, 25.99], [2.84, 2.84, 24.22], [1.42, 4.26, 22.45], [2.84, 2.84, 20.68], [1.42, 4.26, 18.91], [0.0, 2.84, 31.3], [4.26, 4.26, 29.53], [0.0, 2.84, 27.76], [4.26, 4.26, 25.99], [0.0, 2.84, 24.22], [4.26, 4.26, 22.45], [0.0, 2.84, 20.68], [4.26, 4.26, 18.91]], "relaxed_positions_A": [[5.52, 2.75, 7.26], [2.7, 0.09, 7.26], [2.92, 2.55, 7.1], [0.06, 0.28, 7.1], [4.1, 4.4, 8.93], [1.27, 4.12, 8.93], [5.66, 5.67, 9.08], [2.82, 2.85, 9.08], [1.55, 1.28, 9.27], [4.39, 1.56, 9.28], [0.08, 2.84, 11.16], [2.92, 0.01, 11.15], [2.81, 3.05, 11.1], [5.65, 5.47, 11.1], [4.37, 1.53, 12.96], [1.54, 1.31, 12.96], [2.85, 2.85, 13.13], [0.01, 5.67, 13.13], [1.31, 4.14, 13.2], [4.14, 4.38, 13.2], [-0.0, 2.82, 15.26], [2.84, 0.01, 15.26], [2.85, 2.71, 15.09], [0.01, 0.12, 15.09], [4.26, 4.26, 16.92], [1.42, 4.26, 16.91], [0.0, -0.0, 17.24], [2.84, 2.84, 17.24], [1.42, 1.42, 16.99], [4.26, 1.41, 16.99], [2.84, 5.68, 31.33], [1.42, 1.42, 29.56], [2.84, 5.68, 27.79], [1.42, 1.42, 26.02], [2.84, 5.68, 24.25], [1.42, 1.42, 22.46], [2.84, 5.68, 20.65], [1.42, 1.42, 18.99], [0.0, 5.68, 31.33], [4.26, 1.42, 29.56], [0.0, 5.68, 27.79], [4.26, 1.42, 26.02], [0.0, 5.68, 24.25], [4.26, 1.42, 22.46], [0.0, 5.68, 20.67], [4.26, 1.42, 18.99], [2.84, 2.84, 31.33], [1.42, 4.26, 29.56], [2.84, 2.84, 27.79], [1.42, 4.26, 26.02], [2.84, 2.84, 24.25], [1.42, 4.26, 22.46], [2.84, 2.84, 20.67], [1.42, 4.26, 18.97], [0.0, 2.84, 31.33], [4.26, 4.26, 29.56], [0.0, 2.84, 27.79], [4.26, 4.26, 26.02], [0.0, 2.84, 24.25], [4.26, 4.26, 22.46], [0.0, 2.84, 20.65], [4.26, 4.26, 18.97]], "largest_force_eV_per_A": 0.062}, "run_times": ["structure search with the learned potential PET-MAD and D3 (62 atoms): 135 s on 16 vCPUs (AMD EPYC).", "r²SCAN+rVV10 relaxation of a slab in our DFT code, 2 runs (30 to 62 atoms): 98 to 9,235 s each on 16 vCPUs (AMD EPYC, Intel Xeon).", "r²SCAN+rVV10 single point of a slab in our DFT code, 2 runs (30 to 62 atoms): 81 to 6,009 s each on 16 vCPUs (AMD EPYC, Intel Xeon).", "r²SCAN+rVV10 relaxation of a slab in our DFT code, 3 runs (32 atoms): 117 to 802 s each on 16 vCPUs (AMD EPYC, Intel Xeon).", "r²SCAN+rVV10 single point of a slab in our DFT code (32 atoms): 70 s on 16 vCPUs (AMD EPYC)."]}